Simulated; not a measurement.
{"formula": "Mn2Rh5InB2", "space_group": "P4/mbm", "property": "relaxed structure and formation energy", "method": {"name": "r²SCAN", "program": "dft", "known_error": "On magnetic metals in our tests, it missed measured formation enthalpies by 0.08 eV per atom and volumes by 2% on average. Its competing phases and elements may have used any of our builds. Put on one zero, their energies agreed within 0.13 meV per atom in nine of ten, but about one magnetic run in fifty ended in another state."}, "notes": ["A learned potential took the relaxation's first steps, and DFT finished it. No distortion of lower symmetry was looked for, except any that an order of spins or orbitals brings, so the crystal may be unstable against one.", "The hull is built from a list of measured and predicted phases of these elements, in the same method. Most of those were relaxed by a learned potential and then loosely by DFT, which in a few left the potential's cell as it was.", "In our tests the cohesive energies of 22 transition metals missed by 0.4 eV per atom on average, and a compound carries its elements' errors in proportion.", "The states at the Fermi level are averaged over about 0.1 eV.", "A label such as Rh1 counts that element's sites, in the structure's order.", "Our list of phases has no other structure of this formula, so none was compared.", "r²SCAN can give a metal moments that are too large, or that the real one lacks, and can choose the wrong order."], "structure": {"cell": {"a": 9.502, "c": 2.939}, "sites": [["Mn", "4g", 0.1775, 0.6775, 0], ["Rh", "2c", 0, 0.5, 0.5], ["Rh", "8j", 0.0708, 0.2243, 0.5], ["In", "2a", 0, 0, 0], ["B", "4g", 0.3761, 0.8761, 0]], "relaxed_in": "r²SCAN", "before_relaxation": {"source": "a calculated one from the Alexandria database", "space_group": "P4/mbm", "cell": {"a": 9.556, "c": 2.969}, "sites": [["Mn", "4g", 0.1769, 0.6769, 0], ["Rh", "2c", 0, 0.5, 0.5], ["Rh", "8j", 0.0716, 0.2237, 0.5], ["In", "2a", 0, 0, 0], ["B", "4g", 0.3765, 0.8765, 0]]}}, "values": {"formation_energy_eV_per_atom": -0.507, "energy_above_hull_meV_per_atom": 0, "cohesive_energy_eV_per_atom": 5.35, "band_gap_eV": 0.0, "states_at_fermi_level_per_eV_per_atom": 0.3, "unenhanced_sommerfeld_coefficient_mJ_per_K2_per_mol_of_atoms": 0.71, "density_g_per_cm3": 9.52, "volume_Å3_per_atom": 13.27, "magnetic_order": "antiferromagnetic", "kind_of_order_is_decided_in_this_method": true, "net_moment_μB_per_formula_unit": 0.0, "dimensions_of_bonding": 3, "is_polar": false, "nearest_neighbours_Å": {"Rh–B": 2.12, "Mn–B": 2.67, "Rh–In": 2.67}, "neighbours": {"Mn": "3 B (1 at 2.67 and 2 at 2.91 Å), 10 Rh (2 at 2.80, 4 at 2.84 and 4 at 2.93 Å) and 2 Mn at 2.94 Å", "Rh1": "4 B at 2.22 Å, 6 Rh (4 at 2.70 and 2 at 2.94 Å) and 4 Mn at 2.80 Å", "Rh2": "2 B at 2.12 Å (88° apart), 2 In at 2.67 Å, 4 Rh (1 at 2.70, 1 at 2.75 and 2 at 2.94 Å) and 4 Mn (2 at 2.84 and 2 at 2.93 Å)", "In": "8 Rh at 2.67 Å and 2 In at 2.94 Å", "B": "6 Rh (4 at 2.12 and 2 at 2.22 Å) and 3 Mn (1 at 2.67 and 2 at 2.91 Å)"}, "shortest_distances_of_other_pairs_Å": {"Mn–In": 3.5}, "lowest_mixture_of_other_formulas": [{"formula": "Mn3Rh5B2", "space_group": "P4/mbm", "share_of_atoms": 0.5, "formation_energy_eV_per_atom": -0.489, "structure_is_by_analogy": true}, {"formula": "MnRh3In2", "space_group": "P-3m1", "share_of_atoms": 0.3, "formation_energy_eV_per_atom": -0.541, "structure_is_by_analogy": true}, {"formula": "RhB", "space_group": "P6_3/mmc", "share_of_atoms": 0.2, "formation_energy_eV_per_atom": -0.435, "structure_is_from": "the Materials Project"}], "energy_above_that_mixture_meV_per_atom": -13}, "notes_on_the_results": {"notes": ["The formation energy is relative to antiferromagnetic δ-Mn (lower in r²SCAN than its usual form), fcc Rh, tetragonal In and α-rhombohedral B."]}, "run_times": {"relaxation_and_ground_state": ["The learned potential PET-OMat, first guess at the structure, which DFT may not use (20 atoms): 13 s on 4 vCPUs (AMD EPYC).", "r²SCAN single point (20 atoms, 32 k-points, spin-polarised): 19 s on 4 vCPUs (Intel Xeon).", "r²SCAN single point, 15 runs (spin-polarised): from 11 s (20 atoms, 180 k-points, light settings) to 66 s (40 atoms, 160 k-points) on 16 vCPUs, summing to 8.5 min.", "r²SCAN relaxation, 3 runs (spin-polarised): from 28 s (20 atoms, 144 k-points, 3 steps) to 1.9 min (40 atoms, 160 k-points, 3 steps) on 16 vCPUs (Intel Xeon), summing to 3.1 min.", "r²SCAN single point with band energies (40 atoms, 160 k-points, bands at 54 k-points, spin-polarised): 2.2 min on 16 vCPUs (Intel Xeon).", "Together these used 3.7 vCPU-hours."]}}